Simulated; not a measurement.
{"formula": "Mn2Pd3Pt7", "space_group": "Fmmm", "property": "electric field gradients and quadrupole couplings", "method": {"name": "r²SCAN", "program": "our DFT code", "known_error": "These runs use our DFT code's usual PAW data, as the ground state did."}, "notes": ["The gradients are for atoms at rest. Vzz is the tensor's principal value of largest size. A coupling is the size of eQVzz/h, for the isotope's tabulated quadrupole moment Q (Stone, IAEA, INDC(NDS)-0833, 2021). A site's number counts its element's sites in the structure's order.", "Spin–orbit coupling is left out, which can move the gradients at and beside Pt. In our tests it moved some heavy elements' by next to nothing, and Bi's in Bi₂Se₃ by over half.", "The gradients are those of the magnetic state, whose order, uneven filling of the orbitals or slight distortion can give a site a gradient or an asymmetry that the structure's symmetry forbids. Where it makes a site's atoms differ, the largest is given. An NQR line leaves out the hyperfine field of that order, which would split it.", "The remaining notes are on the crystal's structure and ground state.", "r²SCAN can give a metal moments that are too large, or that the real one lacks, and can choose the wrong order."], "caution": "Some of these results are doubtful; see the notes after them.", "values": {"sites": {"Mn": {"Vzz_1e21_V_per_m2": -0.98, "asymmetry": 0.05, "isotope": "55Mn", "quadrupole_coupling_size_MHz": 7.82, "highest_NQR_line_MHz": 2.34}, "Pd1": {"Vzz_1e21_V_per_m2": 2.17, "asymmetry": 0.55, "isotope": "105Pd", "quadrupole_coupling_size_MHz": 34.6, "highest_NQR_line_MHz": 9.85}, "Pd2": {"Vzz_1e21_V_per_m2": 2.94, "asymmetry": 0.54, "isotope": "105Pd", "quadrupole_coupling_size_MHz": 47.0, "highest_NQR_line_MHz": 13.4}, "Pt1": {"Vzz_1e21_V_per_m2": -4.08, "asymmetry": 0.8, "Vzz_axis": "along c (towards a neighbouring Pd)"}, "Pt2": {"Vzz_1e21_V_per_m2": -2.23, "asymmetry": 0.89, "Vzz_axis": "along c (towards a neighbouring Pt)"}, "Pt3": {"Vzz_1e21_V_per_m2": -0.68, "asymmetry": 0.45, "Vzz_axis": "at 90° to its shortest bond (to Pt)"}}}, "structure": {"cell": {"a": 5.519, "b": 7.861, "c": 16.621}, "sites": [["Mn", "8i", 0, 0, 0.1677], ["Pd", "4a", 0, 0, 0], ["Pd", "8i", 0, 0, 0.3334], ["Pt", "4b", 0, 0, 0.5], ["Pt", "8f", 0.25, 0.25, 0.25], ["Pt", "16j", 0.25, 0.25, 0.0845]], "relaxed_in": "r²SCAN", "starting_structure": "a calculated one from the Alexandria database"}, "ground_state": {"method": "r²SCAN", "program": "our DFT code", "energy_above_hull_meV_per_atom": 36, "magnetic_order": "antiferromagnetic"}, "notes_on_the_results": {"notes": ["At Pt2, a coarser mesh of k-points changes the gradient by 14%.", "At Pt3, a coarser mesh of k-points changes the gradient by 18%.", "By Löwdin's projections in our DFT code, Pt1's d orbitals hold 8.95 electrons, and dxy + dx²−y² − (dxz + dyz)/2 − dz² is −0.05, with z along the axis of Vzz; Pt2's d orbitals hold 9.07 electrons, and dxy + dx²−y² − (dxz + dyz)/2 − dz² is +0.05, with z along the axis of Vzz; Pt3's d orbitals hold 9.02 electrons, and dxy + dx²−y² − (dxz + dyz)/2 − dz² is −0.10, with z along the axis of Vzz. These counts move charge from anions to cations, so they compare only between sites with like neighbours, and to about 0.03 electron. A positive imbalance makes Vzz more positive, but uneven p orbitals, which aren't counted, often outweigh it.", "The gradient at Pd1, Pd2, Pt1, Pt2 and Pt3 is what is left of large parts that cancel. In our repeats of gradients over 0.3 × 10²¹ V/m² that passed our other checks, our DFT code's and VASP's sizes differed by over a quarter at 3 of 36 sites of Pd.", "At Mn, Pd1 and Pd2, a coarser mesh of k-points may change the gradient by up to a quarter, or by 0.04 × 10²¹ V/m² where it is small.", "We haven't compared a gradient at Pt1, Pt2 and Pt3 with measurement, so the known error doesn't cover it.", "Where the asymmetry is near 1, Vzz's sign and axis say little."]}, "run_times": {"this_property": ["Our DFT code, r²SCAN single point with electric field gradients (24 atoms, 540 k-points, spin-polarised): 15 min on 16 vCPUs (Intel Xeon).", "Our DFT code, r²SCAN single point with electric field gradients on a coarser k-mesh as a check (24 atoms, 300 k-points, spin-polarised): 2.0 min on 16 vCPUs (Intel Xeon).", "Our DFT code, r²SCAN single point (24 atoms, 400 k-points, spin-polarised): 2.5 min on 16 vCPUs (AMD EPYC).", "Together these used 5.1 vCPU-hours."]}}